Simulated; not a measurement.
{"formula": "Ba2Ag3AuIn4", "space_group": "P-4m2", "property": "optical response and colour of a metal", "method": {"name": "r²SCAN", "program": "dft", "known_error": "In our tests on 21 metals, its reflectance near 633 nm missed the measured one by 4 percentage points in the median, but by 19 to 28 in copper, TiN and AuAl₂, and in an earlier test by 38 in VN."}, "notes": ["The spectrum is that of independent particles, without local fields or spin–orbit coupling. The free electrons' damping isn't calculated, but taken as 0.1 eV. The transitions between bands are smeared by 0.1 eV, and their lifetimes, which would smooth peaks and dips, are left out.", "A reflectance is a flat surface's at normal incidence, and the colour is that of its mirror reflection in daylight. They and ε are means over polarisations. The film is free-standing and has that mean ε, and the sunlight is AM1.5G. The sphere is far smaller than the wavelength, and a value for a range is a mean over photon energy.", "r²SCAN puts the filled d bands of Ag too high, so any transitions from them begin too low, in a true metal by some tenths of an eV.", "The lowest plasmon is taken as the first energy at which ε₁ rises through zero with an ε₂ under 2, or under 5 if that zero is sharp. The strongest peak of energy loss can lie far higher. Over 8 eV ε₁ often grazes zero, so the plasmon can be many eV wide, and another zero could have counted. Its energy hasn't been tested against measurement."], "structure": {"cell": {"a": 4.832, "c": 11.51}, "sites": [["Ba", "2g", 0, 0.5, 0.2447], ["Ag", "1a", 0, 0, 0], ["Ag", "2g", 0, 0.5, 0.6344], ["Au", "1b", 0.5, 0.5, 0], ["In", "1c", 0.5, 0.5, 0.5], ["In", "1d", 0, 0, 0.5], ["In", "2g", 0, 0.5, 0.8802]], "relaxed_in": "r²SCAN", "starting_structure": "a calculated one from the Alexandria database"}, "values": {"unscreened_plasma_energy_of_free_electrons_eV": 4.35, "least_unscreened_plasma_energy_over_polarisations_eV": 2.62, "polarisation_of_plasmon_and_onset": "across c", "lowest_plasmon_eV": 9.25, "interband_onset_eV": null, "reflectance_percent": {"450 nm": 53, "550 nm": 67, "633 nm": 71, "650 nm": 71}, "permittivity_at_633_nm": {"ε1": -13, "ε2": 13}, "interband_ε2": {"0.5 eV": 70, "0.75 eV": 36, "1 eV": 33, "1.25 eV": 31, "1.5 eV": 23, "2 eV": 12, "3 eV": 5.0, "5 eV": 5.2}, "plasmonic_quality_−ε1/ε2_at_633_nm": 1.0, "colour_CIELAB": {"L*": 86, "a*": -1, "b*": 12, "C*": 12}, "sunlight_absorbed_by_an_opaque_piece_percent": 32, "daylight_through_a_10_nm_film_percent": 39, "width_of_hyperbolic_range_eV": 0.0, "absorption_of_a_small_sphere_in_water_um2_per_um3": {"400 to 700 nm": 31, "700 to 1350 nm": 4.5}, "mean_interband_ε2_from_800_to_2500_nm": 35}, "ground_state": {"method": "r²SCAN", "program": "dft", "energy_above_hull_meV_per_atom": 39, "magnetic_order": "none"}, "notes_on_the_results": {"notes": ["The free electrons' plasma energy is 4.35 eV (5.0 across c and 2.6 along c). The plasmon is given for light polarised across c, where the crystal conducts best. With the transitions between bands, the lowest plasmon lies at 9.25 eV, where that polarisation's ε₁ rises through zero and ε₂, with the free electrons' part, is 1.2.", "Up to 8 eV, the mean ε₂ of the transitions between bands has a local peak of 6.6 at 3.8 eV. For light polarised across c, the ε₂ of the transitions between bands is already over 1 at 0.3 eV, the lowest energy that is looked at, so no onset is given. A clear window, in which it stays under 1 just above the plasmon, is looked for only where the plasmon lies under 5 eV.", "The absorption of a small sphere of it in water has no strong, clear peak between 0.5 and 5 eV, but rises to 83 μm² per μm³ by 5 eV. The sphere's plasmon needs ε₁ near −3.5 and a small ε₂.", "From 2.86 eV to 3.84 eV, ε₁ is negative for one polarisation and positive for another, and that is the widest of several such stretches. But to count as hyperbolic it has to be larger in size than ε₂ in both, and no such range is 0.05 eV wide. Within that stretch it comes nearest at 3.08 eV, where ε is −3.6 + 5.3i across c and 2.1 + 5.5i along c."]}, "run_times": {"this_property": ["r²SCAN single point with independent-particle optics (10 atoms, 256 k-points, 128-point k-mesh for the optics, 162 bands, k·p interpolation between the k-points): 2.5 min on 4 vCPUs (AMD EPYC)."]}}